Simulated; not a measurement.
{"formula": "AgTiWO6", "space_group": "C2/c", "property": "effective masses", "method": {"name": "r²SCAN without spin–orbit coupling or phonons, as the bare bands' conductivity masses, averaged over each edge's carriers at 300 K", "program": "The DFT code and BoltzTraP2 26.3.1", "known_error": "We have no test on magnets, whose masses depend strongly on the functional."}, "notes": ["A carrier's mass is the harmonic mean over directions.", "The distance to the next band is the least at one k-point, among the states within 0.1 eV of the edge.", "The moments are held in their order, which a real crystal may have lost at 300 K. Another order, even of nearly the same energy, can halve or double a heavy mass.", "The remaining notes are on the crystal's structure and ground state.", "r²SCAN can choose the wrong magnetic order, or give one to a crystal that really has none."], "caution": "Some of these results are doubtful; see the notes after them.", "values": {"electron_mass_mₑ": 2.1, "electron_masses_by_direction_mₑ": {"at 24° from [101]": 1.1, "along b": 4.3, "at 9° from [10−1]": 4.7}, "electron_density_of_states_mass_mₑ": 4.1, "effective_density_of_conduction_states_at_300_K_per_cm3": 2.1e+20, "distance_to_the_next_conduction_band_of_its_spin_eV": 0.0, "hole_mass_mₑ": 1.5, "hole_masses_by_direction_mₑ": {"at 16° from [101]": 0.67, "along b": 3.2, "at 18° from [10−1]": 5.2}, "hole_density_of_states_mass_mₑ": 2.5, "effective_density_of_valence_states_at_300_K_per_cm3": 1e+20, "distance_to_the_next_valence_band_of_its_spin_eV": 0.08}, "structure": {"cell": {"a": 5.068, "b": 9.026, "c": 9.503, "beta": 92.33}, "sites": [["Ag", "4a", 0, 0, 0], ["Ti", "4e", 0, 0.3596, 0.25], ["W", "4e", 0, 0.692, 0.25], ["O", "8f", 0.148, 0.4688, 0.8581], ["O", "8f", 0.1847, 0.1581, 0.8645], ["O", "8f", 0.1995, 0.2189, 0.358]], "relaxed_in": "r²SCAN", "starting_structure": "a calculated one from the Alexandria database"}, "ground_state": {"method": "r²SCAN", "program": "dft", "energy_above_hull_meV_per_atom": 69, "magnetic_order": "antiferromagnetic", "kind_of_order_is_decided_in_this_method": false}, "notes_on_the_results": {"notes": ["The gap of these bands, 0.47 eV, is well under HSE06's, 1.76, so their edges may be other states than the real ones, or have other shapes.", "The magnetic cell is twice as large as the crystal's primitive cell. That folds the bands, so the next band can be the same one, brought from another wavevector.", "The remaining notes are on the crystal's structure and ground state.", "The crystal's relaxation began in space group P-31c with 18 atoms in the primitive cell, and didn't keep that symmetry.", "The magnetic order is undecided, since the states that were compared may fill their orbitals differently.", "Against the structure on which the magnetic orders were first compared, the lowest one's relaxation strains the crystal by up to 2.4% and shifts atoms by up to 0.33 Å.", "Without a U, the gap in r²SCAN of a compound with moments on an open d shell can be several times too narrow."]}, "run_times": {"this_property": ["r²SCAN single point with band energies, 9 runs (36 atoms, 384 k-points, spin-polarised): from 1.7 min (bands at 46 k-points) to 4.2 min (bands at 273 k-points) on 16 vCPUs (AMD EPYC), summing to 26 min.", "BoltzTraP2, band interpolation and Boltzmann transport (36 atoms, 10 bands, 595 irreducible k-points): 20 s on 4 vCPUs (Intel Xeon).", "Together these used 7.0 vCPU-hours."]}}